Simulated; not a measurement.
{"formula": "Rb2MgHgI6", "space_group": "P1", "property": "electric field gradients and quadrupole couplings", "method": {"name": "r²SCAN+rVV10", "program": "dft", "known_error": "These runs use's own PAW data, which differ from the ground state's."}, "notes": ["The gradients are for atoms at rest. Vzz is the tensor's principal value of largest size. A coupling is the size of eQVzz/h, for the isotope's tabulated quadrupole moment Q (Stone, IAEA, INDC(NDS)-0833, 2021). A site's number counts its element's sites in the structure's order.", "Spin–orbit coupling is left out, which can move the gradients at and beside Hg and I. In our tests it moved some heavy elements' by next to nothing, and Bi's in Bi₂Se₃ by over half.", "We haven't compared a gradient at Hg with measurement, so the known error doesn't cover it.", "The remaining notes are on the crystal's structure and ground state.", "The gap of a halide in r²SCAN+rVV10 is typically 25 to 35% too narrow, by our tests.", "With spin–orbit coupling a gap in r²SCAN+rVV10 is usually too narrow, so it needn't be nearer the real one than the gap without."], "caution": "Some of these results are doubtful; see the notes after them.", "values": {"sites": {"Rb1": {"Vzz_1e21_V_per_m2": 2.05, "asymmetry": 0.32, "isotope": "87Rb", "quadrupole_coupling_size_MHz": 6.63, "highest_NQR_line_MHz": 3.37}, "Rb2": {"Vzz_1e21_V_per_m2": 1.5, "asymmetry": 0.39, "isotope": "87Rb", "quadrupole_coupling_size_MHz": 4.85, "highest_NQR_line_MHz": 2.48}, "Mg": {"Vzz_1e21_V_per_m2": -1.6, "asymmetry": 0.95, "isotope": "25Mg", "quadrupole_coupling_size_MHz": 7.71, "highest_NQR_line_MHz": 2.06}, "Hg": {"Vzz_1e21_V_per_m2": 25.5, "asymmetry": 0.72, "Vzz_axis": "at 82° to its shortest bond (to I)", "isotope": "201Hg", "quadrupole_coupling_size_MHz": 238, "highest_NQR_line_MHz": 129}, "I1": {"Vzz_1e21_V_per_m2": 27.1, "asymmetry": 0.59, "isotope": "127I", "quadrupole_coupling_size_MHz": 450, "highest_NQR_line_MHz": 127}, "I2": {"Vzz_1e21_V_per_m2": 55.9, "asymmetry": 0.13, "isotope": "127I", "quadrupole_coupling_size_MHz": 931, "highest_NQR_line_MHz": 278}, "I3": {"Vzz_1e21_V_per_m2": 15.8, "asymmetry": 0.09, "isotope": "127I", "quadrupole_coupling_size_MHz": 263, "highest_NQR_line_MHz": 78.7}, "I4": {"Vzz_1e21_V_per_m2": 52.3, "asymmetry": 0.37, "isotope": "127I", "quadrupole_coupling_size_MHz": 871, "highest_NQR_line_MHz": 255}, "I5": {"Vzz_1e21_V_per_m2": 40.1, "asymmetry": 0.08, "isotope": "127I", "quadrupole_coupling_size_MHz": 667, "highest_NQR_line_MHz": 200}, "I6": {"Vzz_1e21_V_per_m2": 24.0, "asymmetry": 0.42, "isotope": "127I", "quadrupole_coupling_size_MHz": 400, "highest_NQR_line_MHz": 116}}}, "structure": {"cell": {"a": 7.649, "b": 8.405, "c": 8.783, "alpha": 102.81, "beta": 113.84, "gamma": 115.21}, "sites": [["Rb", "1a", 0, 0, 0], ["Rb", "1a", 0.0641, 0.5137, 0.5047], ["Mg", "1a", 0.496, 0.7611, 0.1909], ["Hg", "1a", 0.5359, 0.2789, 0.7035], ["I", "1a", 0.0344, 0.502, 0.075], ["I", "1a", 0.3418, 0.3811, 0.8788], ["I", "1a", 0.4763, -0.0207, 0.0047], ["I", "1a", 0.5975, 0.9875, 0.5706], ["I", "1a", 0.5591, 0.4836, 0.4884], ["I", "1a", 0.9529, 0.8882, 0.3712]], "relaxed_in": "r²SCAN+rVV10", "starting_structure": "a calculated one from the Alexandria database"}, "ground_state": {"method": "r²SCAN+rVV10", "program": "dft", "energy_above_hull_meV_per_atom": 52, "magnetic_order": "none"}, "notes_on_the_results": {"notes": ["Where the asymmetry is near 1, Vzz's sign and axis say little.", "The remaining notes are on the crystal's structure and ground state.", "The crystal's relaxation moved far from the starting structure."]}, "run_times": {"this_property": ["r²SCAN+rVV10 single point with electric field gradients (10 atoms, 100 k-points): 67 s on 4 vCPUs (Intel Xeon)."]}}